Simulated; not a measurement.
{"material": "bilayer MnBi₂Te₄", "family": "van der Waals bilayers", "design": {"layer": "MnBi2Te4"}, "joint": "bilayer MnBi₂Te₄", "method": "Two layers in vacuum, at 0 K, with their atoms and lattice relaxed in r²SCAN+rVV10 (PAW, 500 eV, and 700 eV for the lattice). They are also pressed up to 1.2 Å closer and relaxed again, and the lower minimum is kept. Stiffnesses are those between the layers' centres of mass, with each plane of atoms free to move as a whole, and that for shear is the mean of two directions. The parted layers keep the joint's lattice. Where a crystal has two unlike gaps that alternate, only one is calculated. Band gaps are found on a k-mesh, where any spin–orbit shift is r²SCAN's, and any shift to HSE06 is interpolated from a mesh that may be coarser. Energies and forces have no spin–orbit coupling or dipole correction. No other stacking, magnetic order or charge-density wave is sought.", "check_against_measurements": {"summary": "Against the shear modes of few-layer graphene, hBN and 18 stacks of chalcogenides, measured by Raman scattering or pump and probe, the mean shear stiffness was 38% off in a change between two of them, and it met the check's bar only without Bi₂Te₃ (Zhao et al., 2014), which had been set aside beforehand. It was too low in every case, and by 26 to 62% in the tellurides, among them MnBi₂Te₄ (Bartram et al., 2022), the only magnet or ternary, and one crystal's softer direction was threefold off (Froehlicher et al., 2017). Against breathing modes the normal stiffness was too low in 17 of 20 crystals, and most of its error is from Bi₂Te₃ and MnBi₂Te₄, whose measurements others contradict. The gap was 0.15 Å wider on average than 26 bulk crystals' (Crystallography Open Database), or 0.08 Å without the four whose outermost atoms are pnictogens. The work of separation missed its bar, and at 0.19 J/m² off in a change did no better than predicting none.", "properties": {"shear stiffness": {"bar": "met", "least_change_taken_as_resolved": "40%"}, "normal stiffness": {"bar": "missed, with an error in a change of 76% on all 20 crystals, against a bar of 28%, and 104% for predicting no change", "least_change_taken_as_resolved": "80%"}, "gap between the layers": {"bar": "missed, with an error in a change of 0.33 Å, against a bar of 0.15, and 0.64 for predicting no change", "least_change_taken_as_resolved": "0.35 Å"}}, "failed": {"work of separation": "an error in a change of 0.19 J/m², against a bar of 0.10 and 0.19 for predicting no change"}}, "start": "The layers began as they lie in a measured crystal (the Crystallography Open Database's entry 7210230; Lee et al., CrystEngComm, 2013). Their gap began at 2.73 Å. Once relaxed, they were pressed 1.2 Å closer and relaxed again, which led to the same energy, within 0.002 J/m².", "spins": "The spins began parallel within each layer, and opposed between the two. The cell's moment is 0.00 μB.", "k_mesh": [15, 15], "values": {"normal_stiffness_GPa_per_nm": 30.5, "breathing_mode_per_cm": 12.9, "breathing_mode_share_of_rigid_motion": 0.98, "shear_stiffness_GPa_per_nm": 14.8, "shear_modes_per_cm": [8.9, 9.0], "gap_between_outermost_nuclei_angstrom": 3.071, "nearest_atoms": "Te–Te", "nearest_distance_angstrom": 3.95, "work_of_separation_J_per_m2": 0.303, "rigid_pull_angstrom_and_J_per_m2": [[-0.3675, 0.0321], [-0.1875, 0.0073], [-0.0075, 0.0], [0.1725, 0.0048], [0.3525, 0.0176], [0.5325, 0.0353], [0.7125, 0.0557], [0.8925, 0.077], [1.0725, 0.0981]], "one_layer_as_it_lies_in_the_joint": {"method": "HSE06 without spin–orbit coupling", "band_gap_eV": 1.41}, "bilayer": {"method": "HSE06 without spin–orbit coupling", "band_gap_eV": 1.29}}, "structure_before_relaxing": {"lattice_angstrom": [[4.334, 0.0, 0.0], [-2.167, 3.7534, 0.0], [0.0, 0.0, 38.88]], "symbols": ["Bi", "Te", "Te", "Mn", "Te", "Bi", "Te", "Bi", "Te", "Te", "Mn", "Te", "Bi", "Te"], "positions_angstrom": [[0.0, 0.0, 16.368], [2.167, 1.251, 18.075], [0.0, 2.502, 14.214], [2.167, 1.251, 12.622], [0.0, 0.0, 11.029], [0.0, 2.502, 8.876], [2.167, 1.251, 7.168], [2.167, 1.251, 30.004], [0.0, 2.502, 31.712], [0.0, 0.0, 27.851], [0.0, 2.502, 26.258], [2.167, 1.251, 24.666], [0.0, 0.0, 22.512], [0.0, 2.502, 20.805]], "layer": [0, 0, 0, 0, 0, 0, 0, 1, 1, 1, 1, 1, 1, 1]}, "structure": {"lattice_angstrom": [[4.3059, 0.0, 0.0], [-2.1529, 3.729, 0.0], [0.0, 0.0, 38.88]], "symbols": ["Bi", "Te", "Te", "Mn", "Te", "Bi", "Te", "Bi", "Te", "Te", "Mn", "Te", "Bi", "Te"], "positions_angstrom": [[0.0, 0.0, 16.171], [2.153, 1.243, 17.908], [0.0, 2.486, 14.03], [2.153, 1.243, 12.482], [0.0, 0.0, 10.933], [0.0, 2.486, 8.789], [2.153, 1.243, 7.059], [2.153, 1.243, 30.098], [0.0, 2.486, 31.829], [0.0, 0.0, 27.955], [0.0, 2.486, 26.406], [2.153, 1.243, 24.857], [0.0, 0.0, 22.717], [0.0, 2.486, 20.979]], "layer": [0, 0, 0, 0, 0, 0, 0, 1, 1, 1, 1, 1, 1, 1]}, "run_times": ["r²SCAN+rVV10 relaxation of the lattice in the DFT code, 2 runs (14 atoms): 546 to 840 s each on 16 vCPUs (Intel Xeon).", "r²SCAN+rVV10 relaxation, 3 runs (7 to 14 atoms): 39 to 188 s each on 16 vCPUs (AMD EPYC, Intel Xeon).", "r²SCAN+rVV10 single points, 90 runs (14 atoms): 31 to 417 s each on 16 vCPUs (AMD EPYC, Intel Xeon).", "r²SCAN+rVV10 band edges, 4 runs (7 to 14 atoms): 10 to 81 s each on 16 vCPUs (AMD EPYC).", "HSE06 band edges, 2 runs (7 to 14 atoms): 445 to 2,840 s each on 16 vCPUs (Intel Xeon)."]}